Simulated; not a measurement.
{"material": "amorphous B₅₈Na₁₈Si₁₈Zn₆ oxide", "nominal_atomic_percent": {"B": 24.37, "Na": 7.56, "O": 57.98, "Si": 7.56, "Zn": 2.52}, "how_its_cells_were_made": "The learned potential PET-MAD-S 1.6 cooled 6 melts of about 100 atoms (starting temperature 2900 to 4400 K) at 79 to 120 K/ps, with its pressure corrected to DFT's, to 45% of their starting temperature, and then to 300 K in a few ps. VASP, in r²SCAN+rVV10 without spin, then relaxed each glass's atoms and volume at 0 K. Springs kept the hot anions from pairing. So fast a quench leaves more disorder than a real glass has, and the composition may really crystallise or unmix.", "caution": "Some of these results are doubtful; see the notes after them.", "cell": "Number 1 of 6. One cell's values scatter about the glass's.", "atoms_in_the_cell": {"B": 24, "Na": 8, "O": 58, "Si": 8, "Zn": 2}, "structure": {"method": "A learned potential's quench, last relaxed in r²SCAN+rVV10 by our DFT code.", "cubic_cell_side_angstrom": 10.758, "positions_angstrom": {"B": [[10.76, 3.13, 6.66], [0.77, 8.81, 6.52], [2.29, 1.9, 7.42], [9.88, 6.31, 4.5], [10.29, 7.53, 8.23], [2.36, 2.35, 9.82], [10.09, 2.41, 10.32], [5.79, 7.18, 3.29], [5.54, 7.73, 8.63], [2.9, 0.68, 2.79], [7.93, 2.41, 2.59], [4.07, 5.96, 7.59], [7.99, 8.07, 9.18], [5.37, 5.48, 1.58], [7.51, 1.91, 7.31], [7.9, 5.56, 9.45], [1.27, 9.63, 3.02], [2.01, 7.29, 3.0], [7.42, 4.15, 0.79], [3.72, 3.61, 8.3], [2.04, 2.46, 1.56], [0.67, 8.0, 10.23], [9.4, 9.29, 0.21], [8.69, 4.18, 7.46]], "Na": [[7.41, 0.95, 10.31], [7.08, 6.36, 6.24], [0.23, 0.05, 8.73], [6.33, 8.56, 0.7], [0.73, 0.91, 5.12], [10.22, 4.06, 2.17], [4.99, 1.48, 5.68], [0.97, 4.9, 9.04]], "O": [[10.18, 4.03, 7.49], [6.73, 8.16, 3.26], [7.45, 1.94, 5.88], [3.48, 4.82, 3.73], [8.36, 3.33, 3.65], [4.5, 4.68, 8.1], [1.29, 2.74, 6.76], [3.6, 5.82, 6.22], [4.17, 1.11, 2.71], [2.83, 7.29, 4.09], [10.61, 5.55, 3.84], [1.09, 8.3, 2.82], [8.31, 5.37, 8.17], [2.04, 8.97, 6.03], [2.36, 0.64, 6.7], [6.11, 10.67, 1.2], [10.75, 7.05, 9.46], [6.59, 4.92, 1.56], [2.24, 1.88, 0.35], [2.96, 6.54, 8.39], [5.35, 6.62, 4.45], [6.58, 2.01, 2.82], [7.65, 4.49, 10.25], [1.89, 3.8, 1.76], [10.75, 9.11, 10.65], [8.37, 9.12, 10.1], [6.97, 0.87, 7.97], [2.55, 10.14, 3.06], [7.75, 6.85, 9.92], [1.88, 1.58, 8.82], [7.11, 8.99, 5.82], [2.09, 6.33, 2.04], [8.55, 9.9, 3.97], [3.0, 3.53, 9.52], [8.26, 4.42, 6.05], [10.01, 2.55, 5.61], [4.56, 9.97, 6.58], [2.01, 7.92, 10.44], [9.09, 9.66, 1.46], [5.26, 6.86, 7.65], [5.28, 6.78, 2.07], [8.96, 1.33, 2.54], [9.12, 7.11, 5.13], [10.62, 3.52, 10.58], [0.46, 7.65, 7.24], [9.68, 1.24, 10.07], [8.08, 3.09, 1.28], [2.72, 9.33, 8.44], [5.93, 10.54, 3.95], [3.58, 2.59, 7.4], [9.02, 7.99, 8.08], [10.59, 9.79, 6.4], [4.22, 4.84, 1.22], [4.66, 8.03, 9.66], [0.19, 10.46, 3.19], [6.71, 8.49, 8.57], [8.1, 2.94, 7.97], [1.92, 1.64, 2.65]], "Si": [[9.38, 10.58, 2.75], [7.02, 9.42, 4.27], [3.02, 9.93, 6.93], [3.07, 7.92, 9.2], [3.78, 6.12, 4.7], [2.93, 4.95, 2.2], [5.75, 0.66, 2.53], [8.48, 3.06, 5.21]], "Zn": [[9.01, 8.8, 6.1], [6.3, 10.02, 7.29]]}}, "density": {"method": "The volume that VASP's r²SCAN+rVV10 gave after the learned potential's quench.", "known_error": "It was 4% from the measured density (root mean square) in 45 oxide glasses and dense films.", "g_per_cm3": 2.3}, "thermal_conductivity": {"method": "Calculated by the harmonic theory of Allen and Feldman, in r²SCAN+rVV10 without spin, by our plane-wave PAW DFT code. That relaxed the cell's atoms again at its volume, to 0.003 eV/Å, and found its force constants by perturbation theory, at 500 eV and Γ. They were interpolated to 4×4×4 wavevectors, with the long-ranged forces of the Born charges. A mode's diffusivity sums its couplings to the others by the heat flux, and we gave that sum's delta function a Gaussian's standard deviation of 1.7 meV, which is four spacings of the lower half of the modes. The modes have Bose–Einstein statistics, and the structure is frozen at every temperature. Anharmonicity, the long free paths of sound waves, any electrons' heat and a film's interfaces are left out.", "known_error": "It usually reads low, and it failed its check on films. For about 55 bulk oxide glasses at room temperature, it gave a median 0.8 of the measured value, and 0.65 to 1.1 for eight in ten. About a quarter of those were measured as diffusivities, which we multiplied by our own heat capacities. For 19 oxide and nitride films the median was 0.8 too, but that range was 0.5 to 1.6, and it predicted the changes between one laboratory's films no better than assuming none. In–Zn and In–Ga–Zn oxides read 0.45 to 0.75, and no oxide of Hf or Zr could be checked. Other temperatures are nearly unchecked, and the cold values can be much lower still, as Si₃N₄'s was at 100 K.", "at_300_k_w_per_m_k": 0.652, "along_x_y_and_z_at_300_k_w_per_m_k": [0.715, 0.677, 0.565], "by_temperature_w_per_m_k": {"100 K": 0.361, "150 K": 0.464, "200 K": 0.54, "250 K": 0.601, "300 K": 0.652, "400 K": 0.731, "500 K": 0.787, "600 K": 0.827}}, "dielectric_response": {"method": "Perturbation theory in r²SCAN+rVV10 by our DFT code, on a shifted 2×2×2 mesh, with the ions' part from the harmonic modes at Γ. One soft mode can dominate that part in a cell.", "known_error": "These weren't themselves checked against measurements. In 356 oxide cells both constants were a median 2% above those of a method in VASP, whose static constant erred by about 25% against measured oxides. That one was 1.6 to 1.8 times too high for five of nine films with much La or Zr, and only 0.4 to 0.6 of the four highest measured constants, those of Nb₂O₅, SrTa₂O₆, LaLuO₃ and a bismuth borate.", "electronic_dielectric_constant": 2.26, "static_dielectric_constant": 5.11, "mean_born_charges_e": {"B": 2.18, "Na": 1.11, "O": -1.55, "Si": 3.1, "Zn": 1.99}}, "notes_on_the_results": {"caution": ["In this cell, as last relaxed in r²SCAN+rVV10 by our DFT code, boron has only two neighbours within 2 Å at 2 of 24 sites. The learned potential's fast quench often leaves such atoms, which a real glass needn't have. In r²SCAN+rVV10, cells with them typically have a harmonic mode at 1,800 to 2,100 cm⁻¹, which cells without them lack."]}, "run_times": ["r²SCAN+rVV10 relaxation, perturbation theory with a field and Allen–Feldman sums in our DFT code (100 atoms): 292 s on 16 vCPUs (AMD EPYC)."]}